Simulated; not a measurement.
{"formula": "Ba6BiAs2Cl3", "space_group": "C2/m", "property": "Bader charges", "method": {"name": "r²SCAN+rVV10, with Bader's analysis of the density", "program": "our DFT code", "known_error": "In our tests on over 100 crystals, our DFT code's and VASP's mean charges of an element differed by 0.01 e in the median, and by about 0.3 e at most, in perchlorates, where our DFT code's match a calculation with all the electrons."}, "notes": ["A Bader charge is not an oxidation state: in a salt it's usually smaller, and in an alloy it also counts how the atoms share the space.", "Our own script averages the atoms' charges, and gives any maximum of the density on a bond between two like atoms of a non-metal or metalloid to those atoms.", "The values leave out spin–orbit coupling.", "The remaining notes are on the crystal's structure and ground state.", "Without spin–orbit coupling, the gap in r²SCAN+rVV10 of a compound of Pb, Bi or Po can be far wider than the real one, as it is in PbTe and Bi₂Te₃.", "With spin–orbit coupling a gap in r²SCAN+rVV10 is usually too narrow, so it needn't be nearer the real one than the gap without."], "structure": {"cell": {"a": 20.317, "b": 4.821, "c": 9.261, "beta": 99.42}, "sites": [["Ba", "4i", 0.1686, 0, 0.1036], ["Ba", "4i", 0.1716, 0, 0.5778], ["Ba", "4i", 0.4944, 0, 0.7419], ["Bi", "2a", 0, 0, 0], ["As", "4i", 0.3329, 0, 0.6596], ["Cl", "2c", 0, 0, 0.5], ["Cl", "4i", 0.3317, 0, 0.164]], "relaxed_in": "r²SCAN+rVV10", "starting_structure": "a calculated one from the Alexandria database"}, "values": {"mean_charges_e": {"Ba": 1.36, "Bi": -1.77, "As": -1.87, "Cl": -0.89}, "mean_basin_volumes_Å3": {"Ba": 30.6, "Bi": 57.7, "As": 47.7, "Cl": 36.8}}, "ground_state": {"method": "r²SCAN+rVV10", "program": "our DFT code", "energy_above_hull_meV_per_atom": 42, "magnetic_order": "none"}, "run_times": {"this_property": ["Our DFT code, r²SCAN+rVV10 single point with Bader charges (12 atoms, 96 k-points): 24 s on 16 vCPUs (Intel Xeon)."]}}